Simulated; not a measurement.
{"title": "Later ligand exchange, on amorphous SiO₂ with 4.1 OH per nm²: first B(NMe₂)₃ binds at O–H and loses NMe₂ as HNMe₂; and in this step the grafted group loses NMe₂ as HNMe₂ to another O–H", "sort": "later ligand exchange", "process": "Steps of this sort occur in a precursor's half-cycle of atomic layer deposition. These molecules and this surface are one of many combinations that were calculated for comparison, and need not be a working process.", "equation": "O–H* + O–B(NMe₂)₂* → (O)₂B(NMe₂)* + HNMe₂", "notation": "A star marks what is bound to the surface. The atoms before a grafted atom count the surface's hydrogens that its ligands have taken, and it may be bonded to more. NMe₂ is dimethylamido.", "surface": "amorphous SiO₂ with 4.1 OH per nm², carrying the product of O–H* + B(NMe₂)₃ → O–B(NMe₂)₂* + HNMe₂. Its B atom is bonded to one O of the face's own", "molecules": ["B(NMe₂)₃, tris(dimethylamino)borane", "HNMe₂, dimethylamine"], "series": [{"series": "on amorphous SiO₂ with 4.1 OH per nm²: first M(NMe₂)₃ binds at O–H and loses NMe₂ as HNMe₂; and in this step the grafted group loses NMe₂ as HNMe₂ to another O–H", "what_changes": "the central atom M", "here": "B"}, {"series": "on amorphous SiO₂ with 4.1 OH per nm²: first BL₃ binds at O–H and loses L as HL; and in this step the grafted group loses L as HL to another O–H", "what_changes": "the ligand L", "here": "NMe₂"}], "method": {"slab": "The slab was cut from a glass that the learned potential PET-MAD-S 1.6 quenched from the melt, and that r²SCAN+rVV10 relaxed to zero stress. Its lower part is held, and the cut bonds there are capped with H or OH. That potential chose which silanols to condense, and annealed the top, and r²SCAN+rVV10 then chose among several forms. This is one patch of 1.5 nm² of one glass, whose sites differ from each other and from other patches'. It has strained small rings, and hollows about 5 Å deep. The first exchange was kept to silanols with another Si's within 3.2 Å, so that a second is in reach. For this record DFT relaxed all but the 34 held atoms of the slab's 119 (BSi₂₉C₄H₂₃N₂O₆₀), in a periodic cell of 12.05 by 12.04 Å at 91° (1.45 nm²) that is 27.5 Å high. Any DFT that went into making the slab beforehand, as for its lattice constants, was done in our DFT code, another plane-wave PAW code.", "dft": "Plane-wave PAW DFT in VASP 6.6.1, with a cutoff of 500 eV, the Γ point alone, Gaussian smearing of 0.01 eV and a dipole correction. Each gas is one molecule in a box, at the same cutoff. The PAW datasets are VASP's B_GW, C_GW_new, H_GW, N_GW_new, O_GW_new and Si, whose projectors are applied in real space on slabs. Structures were converged on r²SCAN+rVV10's own forces, to 0.03 eV/Å unless a doubt says otherwise, by our optimiser, in which a learned potential only chooses the next point. Each energy is then a single point from a fresh start, with its total moment held at a whole number. Where a closed shell on a slab had orbitals that polarise easily, or a narrow gap, a start with opposed moments was tried too, and a triplet if that won, if the gap was narrow or, in r²SCAN+rVV10, if one atom had filled and empty levels close together. A molecule with a small gap was tried at other total moments. Other methods began from r²SCAN+rVV10's moments, and on a slab kept an open shell's total. The lowest state is given, and that search can miss a lower one. The values in HSE06-D3(BJ), rev-vdW-DF2 and RPBE are such single points on r²SCAN+rVV10's structures, and not those methods' own minima or saddles. RPBE has no dispersion term, so can put a state that dispersion binds, as it does a large adsorbed molecule, far too high. The values on a finer k-mesh are single points on the same structures. Short launches in RPBE start each run, seed its spins, and print the charges of r²SCAN+rVV10's orbitals, which they then hold still. Their energies and forces, of which VASP can warn, aren't used.", "search": "Paths were searched with the potential PET-MAD (PET-MAD-S 1.6, learned from r²SCAN without spin), with D3(BJ) added. From 10 choices of reacting atoms it relaxed 224 poses with the bonds half made, tried to climb from 32 of them to saddles, and drove the bonds from 20 other starts, and found 51 paths, repeats included. The choices were of these sorts: at an OH bonded to one Si, with that group's own hydrogen; at an OH bonded to one Si, with the proton of a neighbour, an OH bonded to one Si. A second learned potential made 171 further searches for saddles. The path that is given began as the second potential's proposal. 9 of the lowest paths were then tried in DFT. The record gives one that runs downhill from the gas if there is one, and otherwise the lowest, preferring those without side reactions. Each saddle has a negative curvature in DFT, and was followed down on both sides. A lower path, or another reaction altogether, may exist.", "clusters": "A value “on a cluster” is the slab's in HSE06-D3(BJ), plus the named method's less HSE06-D3(BJ)'s on C2H13BN2O2Si, which is cut from each structure around the reacting atoms, with H on its 6 cut bonds. A gas is its own cluster. Those runs are PySCF's, all-electron and scalar-relativistic (X2C), with density fitting and no counterpoise correction. The functionals are in x2c-TZVPPall with added diffuse functions, and the VV10 and rVV10 terms are evaluated on densities that were converged without them. CCSD(T) is on restricted Hartree–Fock orbitals in x2c-TZVPPall, with a frozen core, and without the empty natural orbitals that MP2 and HSE06 hardly fill. MP2 adds those orbitals and the step to x2c-QZVPPall with diffuse functions, without extrapolating. Whatever the cluster leaves out, such as most of a molecule's binding by dispersion, stays the hybrid's. As a test of the cut, the change from r²SCAN+rVV10 to HSE06-D3(BJ) in the barrier differs by 0.01 eV between cluster and slab, or 2% of that value. In six other cases, ωB97M-V's values on a cluster lay a mean 0.07 eV (6%) from its values on the whole slab in our DFT code, mostly binding more, and 0.19 eV (25%) for one adsorption.", "zero_point_terms": "They are harmonic, from the vibrations of 15 atoms at and around the reacting bonds, with all the others held. Each is for r²SCAN+rVV10's own states, and needn't suit a method whose value is between others. DFT's are from central differences of 0.03 Å, which soften the turning of an X–H, so that a free H₂'s or HF's reads up to about 200i cm⁻¹. "}, "known_errors": ["This sort of step missed our check against measurements. Against 4 measured apparent activation energies, of silanes with silica's OH and of water with Al–CH₃, with zero-point terms added, r²SCAN+rVV10 was off by 0.27 eV on average (31% of their mean size), and too low in 2. On the same structures the error was 0.26 eV (30%) in HSE06-D3(BJ), 0.28 eV (33%) in rev-vdW-DF2, 0.48 eV (56%) in RPBE. Of 5 differences over 0.3 eV between those cases, r²SCAN+rVV10 had the right sign in 3, and was off by 0.45 eV (55%) on average. One reference was measured in supercritical CO₂, and one is our slope through two measured rates. No barrier of a metal precursor, or on a nitride, was checked. As a rough test of energies, one molecule's ligand exchanges in r²SCAN+rVV10 released this share of a whole cycle's measured heat, which includes the film's condensation: 72% for Al₂O₃. These checks, and any counts of repeated searches, are from calculations in our DFT code, another code. On our DFT code's structures for 81 cases, VASP's barriers and energies differed from that code's by a mean 0.016 eV in r²SCAN+rVV10 (1.4% of their mean size), by 0.009 eV or less in HSE06-D3(BJ) and RPBE (under 1%), and by 0.031 eV in rev-vdW-DF2 (3%). In the 38 quickest of 64 cases that were repeated whole, r²SCAN+rVV10's values differed by a median 0.013 eV (1%). But three of those searches ended with another path or site, and had values up to fourfold, or 1.5 eV, apart.", "In 97 random steps of this kind, searched with one potential, a second search with twice the tries found a path more than 0.1 eV lower, or one with no barrier, in 16, where barriers averaged 0.9 eV. Three slower ones hadn't ended, and neither search can find a mechanism that wasn't among its routes.", "In our DFT code, a finer k-mesh moved barriers and reaction energies by under 0.01 eV on average (under 1%), and by 0.17 eV at most.", "Energies are electronic ones, extrapolated to no smearing, with no zero-point, thermal or entropy terms and no spin–orbit coupling. They hold for this slab and coverage, and the slab's size wasn't varied for this case."], "reacting_bonds": {"site_and_mechanism": "at an OH bonded to one Si, with that group's own hydrogen", "bonds_to_form": ["H99–N103", "B101–O98"], "bonds_to_break": ["O98–H99"], "bonds_free_to_break_or_stay": ["B101–N103"]}, "outcome": "One saddle was found on the path.", "values": [{"quantity": "barrier", "definition": "The energy of the saddle less that of the surface before the step. The path itself starts 0.19 eV above the latter, and no barrier between those two was calculated.", "eV": {"r²SCAN+rVV10": 0.57, "CCSD(T) on a cluster": 0.64, "HSE06-D3(BJ)": 0.68, "rev-vdW-DF2": 0.56, "RPBE": 0.73, "ωB97M-V on a cluster": 0.61, "r²SCAN+rVV10 on a finer k-mesh": 0.57}, "agreement": "The slab's 3 methods with dispersion span 0.12 eV, or 21% of r²SCAN+rVV10's value.", "zero_point_term_to_add_eV": {"r²SCAN+rVV10": 0.03}}, {"quantity": "reverse barrier", "definition": "The energy of the saddle less that of the path's end.", "eV": {"r²SCAN+rVV10": 0.87, "CCSD(T) on a cluster": 0.99, "HSE06-D3(BJ)": 0.92, "rev-vdW-DF2": 0.81, "RPBE": 0.83, "ωB97M-V on a cluster": 0.94, "r²SCAN+rVV10 on a finer k-mesh": 0.87}, "agreement": "The slab's 3 methods with dispersion span 0.11 eV, or 13% of r²SCAN+rVV10's value.", "zero_point_term_to_add_eV": {"r²SCAN+rVV10": -0.03}}, {"quantity": "reaction energy", "definition": "The energy of the products apart less that of the surface before the step. It's negative where the step releases energy. The surface after was relaxed from this path's end, and may not be in its lowest form.", "eV": {"r²SCAN+rVV10": 0.27, "CCSD(T) on a cluster": 0.23, "HSE06-D3(BJ)": 0.26, "rev-vdW-DF2": 0.28, "RPBE": -0.39, "ωB97M-V on a cluster": 0.23, "r²SCAN+rVV10 on a finer k-mesh": 0.27}, "agreement": "The slab's 3 methods with dispersion agree on the sign, and span 0.02 eV, or 7% of r²SCAN+rVV10's value. RPBE, without dispersion, has the opposite sign to r²SCAN+rVV10.", "zero_point_term_to_add_eV": {"r²SCAN+rVV10": -0.03}}, {"quantity": "reaction energy to the lowest product found", "definition": "The same equation's energy, to the lowest product of a separate search over sites and conformers, which a learned potential proposed and DFT relaxed. No path to that product was calculated. This case's series take this value. Its route or site, before it relaxed: at an OH bonded to one Si, with that group's own hydrogen. In it O98 is bonded to B101 and Si74; B101 is bonded to O96, O98 and N103.", "eV": {"r²SCAN+rVV10": 0.18, "HSE06-D3(BJ)": 0.19, "rev-vdW-DF2": 0.23, "RPBE": -0.77, "r²SCAN+rVV10 on a finer k-mesh": 0.18}, "agreement": "The slab's 3 methods with dispersion agree on the sign, and span 0.05 eV, or 28% of r²SCAN+rVV10's value. RPBE, without dispersion, has the opposite sign to r²SCAN+rVV10."}, {"quantity": "reaction energy before anything leaves", "definition": "The energy of the path's end less that of the surface before the step.", "eV": {"r²SCAN+rVV10": -0.3, "CCSD(T) on a cluster": -0.35, "HSE06-D3(BJ)": -0.24, "rev-vdW-DF2": -0.25, "RPBE": -0.1, "ωB97M-V on a cluster": -0.33, "r²SCAN+rVV10 on a finer k-mesh": -0.3}, "agreement": "The slab's 3 methods with dispersion agree on the sign, and span 0.06 eV, or 20% of r²SCAN+rVV10's value. RPBE, without dispersion, has the same sign as r²SCAN+rVV10.", "zero_point_term_to_add_eV": {"r²SCAN+rVV10": 0.06}}, {"quantity": "desorption energy of what leaves", "definition": "The energy of the products apart less that of the path's end. It includes the surface's relaxation afterwards, and no barrier to it was searched for.", "eV": {"r²SCAN+rVV10": 0.57, "CCSD(T) on a cluster": 0.59, "HSE06-D3(BJ)": 0.5, "rev-vdW-DF2": 0.53, "RPBE": -0.28, "ωB97M-V on a cluster": 0.56, "r²SCAN+rVV10 on a finer k-mesh": 0.57}, "agreement": "The slab's 3 methods with dispersion agree on the sign, and span 0.07 eV, or 12% of r²SCAN+rVV10's value. RPBE, without dispersion, has the opposite sign to r²SCAN+rVV10.", "zero_point_term_to_add_eV": {"r²SCAN+rVV10": -0.09}}], "rate_constants": {"about": "log₁₀ of rates in s⁻¹ over one saddle at one site, by harmonic transition-state theory. Each takes its method's energies, and r²SCAN+rVV10's quantum vibrations of the atoms that the zero-point terms cover, with those under 50 cm⁻¹ raised to that. The spread is that of the methods with dispersion. It isn't the whole error, since tunnelling, other paths, anharmonic motion and the other atoms' entropy are left out. None is given where a barrier is too low for the theory, or from a molecule that the method binds by under 3kT. They haven't been checked against measurements, and aren't rates of growth or etching.", "tables": [{"of": "From the surface before the step over the saddle.", "rates": [{"celsius": 100, "log10_per_second": {"r²SCAN+rVV10": 4.5, "CCSD(T) on a cluster": 3.6, "HSE06-D3(BJ)": 3.1, "rev-vdW-DF2": 4.7, "RPBE": 2.4, "ωB97M-V on a cluster": 3.9}, "spread_in_decades": 1.6}, {"celsius": 200, "log10_per_second": {"r²SCAN+rVV10": 6.2, "CCSD(T) on a cluster": 5.5, "HSE06-D3(BJ)": 5.1, "rev-vdW-DF2": 6.4, "RPBE": 4.5, "ωB97M-V on a cluster": 5.8}, "spread_in_decades": 1.3}, {"celsius": 300, "log10_per_second": {"r²SCAN+rVV10": 7.3, "CCSD(T) on a cluster": 6.8, "HSE06-D3(BJ)": 6.4, "rev-vdW-DF2": 7.5, "RPBE": 5.9, "ωB97M-V on a cluster": 7.0}, "spread_in_decades": 1.1}, {"celsius": 400, "log10_per_second": {"r²SCAN+rVV10": 8.1, "CCSD(T) on a cluster": 7.6, "HSE06-D3(BJ)": 7.3, "rev-vdW-DF2": 8.2, "RPBE": 6.9, "ωB97M-V on a cluster": 7.8}, "spread_in_decades": 0.9}]}, {"of": "Backwards from the path's end over the saddle. The molecule can desorb instead, so this doesn't rank gases by how readily they react.", "rates": [{"celsius": 100, "log10_per_second": {"r²SCAN+rVV10": 1.5, "CCSD(T) on a cluster": -0.2, "HSE06-D3(BJ)": 0.8, "rev-vdW-DF2": 2.3, "RPBE": null, "ωB97M-V on a cluster": 0.5}, "spread_in_decades": 2.5}, {"celsius": 200, "log10_per_second": {"r²SCAN+rVV10": 3.9, "CCSD(T) on a cluster": 2.6, "HSE06-D3(BJ)": 3.4, "rev-vdW-DF2": 4.6, "RPBE": null, "ωB97M-V on a cluster": 3.1}, "spread_in_decades": 2.0}, {"celsius": 300, "log10_per_second": {"r²SCAN+rVV10": 5.5, "CCSD(T) on a cluster": 4.5, "HSE06-D3(BJ)": 5.1, "rev-vdW-DF2": 6.1, "RPBE": null, "ωB97M-V on a cluster": 4.9}, "spread_in_decades": 1.6}, {"celsius": 400, "log10_per_second": {"r²SCAN+rVV10": 6.6, "CCSD(T) on a cluster": 5.7, "HSE06-D3(BJ)": 6.3, "rev-vdW-DF2": 7.1, "RPBE": null, "ωB97M-V on a cluster": 6.1}, "spread_in_decades": 1.4}]}]}, "notes": ["HSE06-D3(BJ)'s exact exchange is on VASP's coarser grid (PRECFOCK = Fast). "], "states": {"about": "All of these are r²SCAN+rVV10's, unless a key names another method. An atom's number is its place in the cell, and a bonded neighbour is any atom within about 1.3 times the sum of the covalent radii, which at a saddle can be a mere contact. Energies count from the surface before the step, with any arriving gas far away. An imaginary wavenumber is from DFT's curvature along a direction that the optimiser's model gave, so its size is roughly a lower limit. Stiff vibrations are the harmonic ones above 1300 cm⁻¹, of the atoms around the reacting bonds alone. A slab's gap and edges are those of the whole thin slab at its k-points, surface states and underside included, so they aren't the material's own. Where a molecule has no bound empty level, its LUMO is a state of its box. The dipole is the whole cell's, and is positive where its positive end is on top. Bader's charges are from VASP's smooth valence density, in basins that critic2 found, and in tests lay up to 0.23 e from those of our DFT code (about 6% of Si's, and 10% of H's). ", "in_order": [{"state": "the surface before the step", "is": "a minimum", "energy_eV": 0.0, "lengths_Å": {"H99–N103": 3.84, "B101–O98": 3.59, "O98–H99": 0.98, "B101–N103": 1.42}, "bonded_neighbours_Å": {"O98": "H99 0.98, Si74 1.60", "H99": "O98 0.98", "N103": "B101 1.42, C102 1.45, C104 1.45"}, "bader_charges_e": {"O98": -1.51, "H99": 0.71, "B101": 2.27, "N103": -1.59}, "gap_eV": {"r²SCAN+rVV10": 3.63, "HSE06-D3(BJ)": 4.48}, "band_edges_from_the_vacuum_eV": {"r²SCAN+rVV10": {"highest_filled": -5.26, "lowest_empty": -1.63}, "HSE06-D3(BJ)": {"highest_filled": -5.91, "lowest_empty": -1.44}}, "dipole_e_Å": -0.25}, {"state": "the path's start", "is": "a minimum", "energy_eV": 0.19, "lengths_Å": {"H99–N103": 1.72, "B101–O98": 2.98, "O98–H99": 1.0, "B101–N103": 1.46}}, {"state": "the saddle", "is": "a saddle", "energy_eV": 0.57, "lengths_Å": {"H99–N103": 1.05, "B101–O98": 2.37, "O98–H99": 1.73, "B101–N103": 1.57}, "angles_deg": {"O98–H99–N103": 122, "B101–N103–H99": 97, "H99–O98–B101": 56, "N103–B101–O98": 74}, "bonded_neighbours_Å": {"O98": "Si74 1.56", "H99": "N103 1.05", "N103": "H99 1.05, C102 1.48, C104 1.48, B101 1.57"}, "bader_charges_e": {"O98": -1.55, "H99": 0.56, "B101": 2.29, "N103": -1.43}, "gap_eV": {"r²SCAN+rVV10": 4.36, "HSE06-D3(BJ)": 5.14}, "dipole_e_Å": 0.46}, {"state": "the path's end", "is": "a minimum", "energy_eV": -0.3, "lengths_Å": {"H99–N103": 1.02, "B101–O98": 1.48, "O98–H99": 2.55, "B101–N103": 1.72}, "bonded_neighbours_Å": {"O98": "B101 1.48, Si74 1.59", "H99": "N103 1.02", "N103": "H99 1.02, C102 1.48, C104 1.48, B101 1.72"}, "bader_charges_e": {"O98": -1.62, "H99": 0.44, "B101": 2.36, "N103": -1.25}, "gap_eV": {"r²SCAN+rVV10": 3.09, "HSE06-D3(BJ)": 3.88}, "dipole_e_Å": 0.36}, {"state": "the surface after the step", "is": "a minimum", "lengths_Å": {"B101–O98": 1.4}, "stiff_vibrations_per_cm": [1456], "bonded_neighbours_Å": {"O98": "B101 1.40, Si74 1.60"}, "bader_charges_e": {"O98": -1.61, "B101": 2.34}, "gap_eV": {"r²SCAN+rVV10": 4.13, "HSE06-D3(BJ)": 5.02}, "band_edges_from_the_vacuum_eV": {"r²SCAN+rVV10": {"highest_filled": -5.97, "lowest_empty": -1.84}, "HSE06-D3(BJ)": {"highest_filled": -6.68, "lowest_empty": -1.66}}, "dipole_e_Å": -0.44}, {"state": "the leaving gas", "is": "a molecule of C₂H₇N", "lengths_Å": {"H99–N103": 1.01}, "bonded_neighbours_Å": {"H99": "N103 1.01", "N103": "H99 1.01, C104 1.45, C102 1.45"}, "bader_charges_e": {"H99": 0.39, "N103": -1.14}, "homo_lumo_gap_eV": {"r²SCAN+rVV10": 5.13, "HSE06-D3(BJ)": 5.61}}]}, "structures": {"about": "Positions in Å of the reacting groups and the atoms that hold them, with the vacuum along +z. The slab is periodic in its plane, so two bonded atoms may be printed a cell apart. The minima and saddles are r²SCAN+rVV10's."}, "run_times": ["search for the lowest product with the learned potential PET-MAD and D3(BJ), 2 runs (119 to 129 atoms): 463 to 968 s each on 16 vCPUs (AMD EPYC, Intel Xeon).", "first guesses at the step's saddles with the learned potential PET-MAD and D3(BJ), 2 runs (119 to 129 atoms): 564 to 850 s each on 16 vCPUs (AMD EPYC).", "relaxations with a learned potential, and not DFT, 2 runs (109 to 119 atoms): 19 to 59 s each on one shared H100.", "checks of the proposed structures with the learned potential PET-MAD and D3(BJ), 3 runs (119 to 129 atoms): 61 to 169 s each on 8 vCPUs (AMD EPYC, Intel Xeon).", "search for the step's paths with the learned potential PET-MAD and D3(BJ) (119 atoms): 4,094 s on 16 vCPUs (AMD EPYC).", "searches for saddles and their ends with a learned potential, and not DFT, 3 runs (119 atoms): 39 to 217 s each on one shared H100.", "single points of a molecule or a capped cluster in HSE06-D3(BJ), ωB97M-V, r²SCAN+rVV10, in a triple-zeta basis, in PySCF, 5 runs (10 to 21 atoms): 36 to 139 s each on 8 vCPUs (AMD EPYC, Intel Xeon).", "CCSD(T) of a molecule or a capped cluster in a triple-zeta basis, with MP2 in a quadruple-zeta one, in PySCF, 3 runs (21 atoms): 451 to 481 s each on 16 vCPUs (Intel Xeon).", "CCSD(T) of a molecule or a capped cluster in a triple-zeta basis, with MP2 in a quadruple-zeta one, in PySCF, 2 runs (10 to 11 atoms): 26 to 51 s each on 8 vCPUs (AMD EPYC, Intel Xeon)."]}